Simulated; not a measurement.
{"formula": "Ca2Pd4Ga3Al", "space_group": "P-4m2", "property": "relaxed structure and formation energy", "method": {"name": "r²SCAN", "program": "dft", "known_error": "On alloys and other crystals with few anions or none in our tests, it missed measured formation enthalpies by 0.05 eV per atom and volumes by 1.5% on average. Its competing phases and elements may have used any of our builds. Put on one zero, their energies agreed within 0.13 meV per atom in nine of ten, but about one magnetic run in fifty ended in another state."}, "notes": ["A learned potential took the relaxation's first steps, and DFT finished it. No distortion of lower symmetry was looked for, except any that an order of spins or orbitals brings, so the crystal may be unstable against one.", "The hull is built from a list of measured and predicted phases of these elements, in the same method. Most of those were relaxed by a learned potential and then loosely by DFT, which in a few left the potential's cell as it was.", "In our tests the cohesive energies of 22 transition metals missed by 0.4 eV per atom on average, and a compound carries its elements' errors in proportion.", "The states at the Fermi level are averaged over about 0.1 eV.", "A label such as Pd1 counts that element's sites, in the structure's order.", "Our list of phases has no other structure of this formula, so none was compared."], "structure": {"cell": {"a": 4.137, "c": 10.881}, "sites": [["Ca", "2g", 0, 0.5, 0.2508], ["Pd", "1a", 0, 0, 0], ["Pd", "1b", 0.5, 0.5, 0], ["Pd", "2g", 0, 0.5, 0.6365], ["Ga", "1c", 0.5, 0.5, 0.5], ["Ga", "2g", 0, 0.5, 0.8683], ["Al", "1d", 0, 0, 0.5]], "relaxed_in": "r²SCAN", "before_relaxation": {"source": "a calculated one from the Alexandria database", "space_group": "P-4m2", "cell": {"a": 4.298, "c": 10.44}, "sites": [["Ca", "2g", 0, 0.5, 0.2462], ["Pd", "1a", 0, 0, 0], ["Pd", "1b", 0.5, 0.5, 0], ["Pd", "2g", 0, 0.5, 0.6327], ["Ga", "1c", 0.5, 0.5, 0.5], ["Ga", "2g", 0, 0.5, 0.8721], ["Al", "1d", 0, 0, 0.5]]}}, "values": {"formation_energy_eV_per_atom": -0.78, "energy_above_hull_meV_per_atom": 25, "cohesive_energy_eV_per_atom": 4.05, "band_gap_eV": 0.0, "states_at_fermi_level_per_eV_per_atom": 0.49, "unenhanced_sommerfeld_coefficient_mJ_per_K2_per_mol_of_atoms": 1.17, "density_g_per_cm3": 6.62, "volume_Å3_per_atom": 18.62, "magnetic_order": "none", "dimensions_of_bonding": 3, "is_polar": false, "nearest_neighbours_Å": {"Pd–Ga": 2.52, "Pd–Al": 2.55, "Ca–Pd": 3.17}, "neighbours": {"Ca": "8 Pd (4 at 3.17 and 4 at 3.42 Å), 6 Ga (4 at 3.20 and 2 at 3.41 Å) and 2 Al at 3.41 Å", "Pd1 and Pd2": "4 Ga at 2.52 Å, 4 Pd at 2.93 Å and 4 Ca at 3.42 Å [distorted cuboctahedron]", "Pd3": "3 Ga (1 at 2.52 and 2 at 2.55 Å), 2 Al at 2.55 Å and 4 Ca at 3.17 Å", "Ga1": "4 Pd at 2.55 Å, 4 Al at 2.93 Å and 4 Ca at 3.41 Å [distorted cuboctahedron]", "Ga2": "5 Pd at 2.52 Å and 4 Ca at 3.20 Å", "Al": "4 Pd at 2.55 Å, 4 Ga at 2.93 Å and 4 Ca at 3.41 Å [distorted cuboctahedron]"}, "lowest_mixture_of_other_formulas": [{"formula": "CaPd3Ga2", "space_group": "Imma", "share_of_atoms": 0.4, "formation_energy_eV_per_atom": -0.818, "structure_is_from": "our own calculations"}, {"formula": "PdAl", "space_group": "P2_13", "share_of_atoms": 0.2, "formation_energy_eV_per_atom": -0.926, "structure_is_from": "the Materials Project"}, {"formula": "Ca2PdGa3", "space_group": "Cm", "share_of_atoms": 0.2, "formation_energy_eV_per_atom": -0.694, "structure_is_from": "Alexandria"}, {"formula": "CaPdGa", "space_group": "Pnma", "share_of_atoms": 0.2, "formation_energy_eV_per_atom": -0.773, "structure_is_by_analogy": true}], "energy_above_that_mixture_meV_per_atom": 25}, "notes_on_the_results": {"notes": ["The formation energy is relative to fcc Ca, fcc Pd (ferromagnetic in r²SCAN, unlike the real metal; the moments lower that metal by about 10 meV per Pd atom), α-Ga and fcc Al.", "No lower state came from starting with parallel spins."]}, "run_times": {"relaxation_and_ground_state": ["The learned potential PET-MAD, first guess at the structure, which DFT may not use (10 atoms): 11 s on 4 vCPUs (Intel Xeon).", "r²SCAN single point, 5 runs (10 atoms): from 14 s (196 k-points, light settings) to 31 s (486 k-points) on 4 vCPUs (AMD EPYC), summing to 1.9 min.", "r²SCAN relaxation (10 atoms, 196 k-points, 6 steps): 36 s on 4 vCPUs (AMD EPYC).", "r²SCAN single point with band energies (10 atoms, 256 k-points, bands at 126 k-points): 16 s on 16 vCPUs (AMD EPYC).", "Together these used 15 vCPU-minutes."]}}